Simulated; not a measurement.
{"formula": "VCl2", "space_group": "P-3m1", "property": "relaxed structure and ground state", "method": {"name": "r²SCAN", "program": "dft", "in_general": "The crystal is relaxed with density functional theory in a plane-wave PAW code, using r²SCAN, a meta-GGA functional, with spin. DFT starts from a learned potential's guess (PET-MAD or PET-OMat) where that lies near the starting structure, and from the starting structure too where the guess goes far. A few collinear magnetic orders are tried wherever a moment survives, and the relaxation keeps the starting symmetry unless such an order lowers it. All this is at 0 K, for perfectly ordered crystals, without zero-point energy, spin–orbit coupling, a Hubbard U or long-range dispersion forces."}, "caution": "Some of these results are doubtful; see the notes after them.", "structure": {"cell": {"a": 3.571, "c": 6.099}, "sites": [["V", "1a", 0, 0, 0], ["Cl", "2d", "1/3", "2/3", 0.2277]], "relaxed_in": "r²SCAN", "starting_structure": "a calculated one from the Materials Project", "before_relaxation": {"space_group": "P-3m1", "cell": {"a": 3.639, "c": 6.091}, "sites": [["V", "1a", 0, 0, 0], ["Cl", "2d", "1/3", "2/3", 0.2217]]}}, "values": {"volume_Å3_per_atom": 22.45, "density_g_per_cm3": 3.0, "formation_energy_eV_per_atom": -1.718, "cohesive_energy_eV_per_atom": 4.14, "band_gap_eV": 2.53, "least_direct_gap_eV": 2.53, "magnetic_order": "antiferromagnetic", "net_spin_moment_μB_per_formula_unit": 0.0, "largest_atomic_spin_moment_μB": 2.44}, "measured": ["Measured at an unlisted temperature: a = 3.600 Å and c = 5.830 Å (Acta Chemica Scandinavica 13, 2146, 1959; COD 1528165). The relaxed volume is 2.9% larger. Only the cell is compared, since that entry's coordinates are uncertain."], "notes_on_the_results": {"notes": ["Relaxed VCl₂: space group P-3m1, 3 atoms in the primitive cell, 22.45 Å³ per atom, 3.00 g/cm³", "Neighbours: V has 6 Cl at 2.49 Å [VCl₆ octahedron]. Cl has 3 V at 2.49 Å. The shortest V–V distance is 3.57 Å.", "The strongest bonds, judged by their lengths, form layers, and the shortest contact between those is Cl–Cl at 3.91 Å.", "Formation energy: −1.718 eV per atom, from bcc V (space group Im-3m) and Cl₂ molecules.", "Cohesive energy: 4.14 eV per atom, from free atoms. The elements' own are V 4.67, Cl 1.30. The calculated values leave out spin–orbit coupling.", "Magnetism: antiferromagnetic, with no net moment. Spins are opposed in 2/3 of the V–V pairs at 3.57 Å. The moments within atomic spheres, whose radii are about 0.4 of each atom's shortest bond and so grow with it, are V ±2.44 μB.", "This is the lowest state found from nine collinear starts. On the structure relaxed from parallel spins, rougher runs with fewer k-points give the states these energies in meV per V, by the share of V–V pairs that are opposed: this order (2/3 at 3.64 Å, all at 5.98 Å and 1/3 at 6.30 Å), −30; 2/3 at 3.64 Å, half at 5.98 Å and 1/3 at 6.30 Å, −30; 2/3 at 3.64 Å, none at 5.98 Å and 1/3 at 6.30 Å, −30; 2/3 at 3.64 Å, all at 5.98 Å and 2/3 at 6.30 Å, −30; parallel, 0. With each relaxed and with the full k-points, this state lies 48 meV per V below parallel spins. The list leaves out further states, from −30 up.", "By our own fit to the orders' energies, the V–V pairs at 3.64 Å favour opposed spins, yet this order has 1/3 of them parallel. So a non-collinear order, which this search leaves out, is likely to be lower on the undistorted crystal, although this order's distortion can make up for that.", "This order strains the crystal by up to 0.8% and shifts atoms by up to 0.05 Å, which is averaged out in the structure above.", "Band gap (r²SCAN): 2.53 eV, direct. That is in the zone of the magnetic cell, which is 4 times as large as the crystal's primitive cell and folds its bands."]}, "run_times": {"this_calculation": ["r²SCAN single point, 11 runs: from 5 s (3 atoms, 196 k-points, spin-polarised) to 17 s (12 atoms, 48 k-points, spin-polarised, light settings) on 4 vCPUs (Intel Xeon), summing to 88 s.", "r²SCAN single point (12 atoms, 48 k-points, spin-polarised, light settings): 4 s on 16 vCPUs (Intel Xeon).", "r²SCAN relaxation, 3 runs (spin-polarised): from 9 s (3 atoms, 196 k-points, 7 steps) to 27 s (6 atoms, 64 k-points, 8 steps) on 4 vCPUs (Intel Xeon), summing to 46 s.", "r²SCAN relaxation, 3 runs (spin-polarised): from 8 s (12 atoms, 36 k-points, 7 steps) to 13 s (12 atoms, 288 k-points, 2 steps) on 16 vCPUs, summing to 33 s.", "r²SCAN single point with band energies, 3 runs (12 atoms, 288 k-points, spin-polarised): from 11 s (bands at 76 k-points) to 45 s (bands at 44 k-points) on 16 vCPUs, summing to 67 s.", "Together these used 37 vCPU-minutes."]}}